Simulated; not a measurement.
{"formula": "K2TlMoF6", "space_group": "P2_1/c", "property": "Bader charges", "method": {"name": "r²SCAN+U (U = 2.7 eV on Mo), with Bader's analysis of the density", "program": "our DFT code", "known_error": "In our tests on over 100 crystals, our DFT code's and VASP's mean charges of an element differed by 0.01 e in the median, and by about 0.3 e at most, in perchlorates, where our DFT code's match a calculation with all the electrons."}, "notes": ["A Bader charge is not an oxidation state: in a salt it's usually smaller, and in an alloy it also counts how the atoms share the space.", "Our own script averages the atoms' charges, and gives any maximum of the density on a bond between two like atoms of a non-metal or metalloid to those atoms.", "The values leave out spin–orbit coupling.", "The remaining notes are on the crystal's structure and ground state.", "The gap in r²SCAN+U may be too narrow, but a U on Mo or W can also open a gap in a crystal that is really a metal.", "r²SCAN+U can choose the wrong magnetic order, or give one to a crystal that really has none."], "caution": "The crystal's structure or ground state is in some doubt; see the notes after the results.", "structure": {"cell": {"a": 6.229, "b": 6.63, "c": 10.669, "beta": 124.08}, "sites": [["K", "4e", 0.2218, 0.0531, 0.7402], ["Tl", "2a", 0, 0, 0], ["Mo", "2d", 0.5, 0, 0.5], ["F", "4e", 0.1847, 0.1652, 0.4583], ["F", "4e", 0.2586, 0.7493, 0.4138], ["F", "4e", 0.4102, 0.0777, 0.2878]], "relaxed_in": "r²SCAN+U (U = 2.7 eV on Mo)", "starting_structure": "a calculated one from the Alexandria database"}, "values": {"mean_charges_e": {"K": 0.9, "Tl": 0.88, "Mo": 2.14, "F": -0.8}, "mean_basin_volumes_Å3": {"K": 19.9, "Tl": 29.9, "Mo": 13.0, "F": 16.6}}, "ground_state": {"method": "r²SCAN+U", "program": "our DFT code", "energy_above_hull_meV_per_atom": 10, "magnetic_order": "ferromagnetic", "kind_of_order_is_decided_in_this_method": false}, "notes_on_the_results": {"notes": ["The remaining notes are on the crystal's structure and ground state.", "The magnetic order is undecided, since the lowest states are too close to rank with confidence.", "The gap depends on the order: in r²SCAN+U and on the same k-points, another state, with opposed spins and no net moment, has a gap that is 0.12 eV wider."]}, "run_times": {"this_property": ["Our DFT code, r²SCAN+U single point with Bader charges (20 atoms, 120 k-points, spin-polarised): 52 s on 16 vCPUs (Intel Xeon)."]}}